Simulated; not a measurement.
{"formula": "LaAg3Au", "space_group": "I4mm", "property": "electric field gradients and quadrupole couplings", "method": {"name": "r²SCAN", "program": "dft", "known_error": "These runs use's own PAW data, which differ from the ground state's."}, "notes": ["The gradients are for atoms at rest. Vzz is the tensor's principal value of largest size. A coupling is the size of eQVzz/h, for the isotope's tabulated quadrupole moment Q (Stone, IAEA, INDC(NDS)-0833, 2021). A site's number counts its element's sites in the structure's order.", "Spin–orbit coupling is left out, which can move the gradients at and beside Au. In our tests it moved some heavy elements' by next to nothing, and Bi's in Bi₂Se₃ by over half."], "caution": "Some of these results are doubtful; see the notes after them.", "values": {"sites": {"La": {"Vzz_1e21_V_per_m2": 4.0, "asymmetry": 0.0, "isotope": "139La", "quadrupole_coupling_size_MHz": 19.9, "highest_NQR_line_MHz": 4.27}, "Ag1": {"Vzz_1e21_V_per_m2": -10.9, "asymmetry": 0.0}, "Ag2": {"Vzz_1e21_V_per_m2": -0.84, "asymmetry": 0.93}, "Au": {"Vzz_1e21_V_per_m2": -27.4, "asymmetry": 0.0, "Vzz_axis": "along c (towards a neighbouring Ag)", "isotope": "197Au", "quadrupole_coupling_size_MHz": 363, "highest_NQR_line_MHz": 181}}}, "structure": {"cell": {"a": 4.11, "c": 13.173}, "sites": [["La", "2a", 0, 0, 0], ["Ag", "2a", 0, 0, 0.3837], ["Ag", "4b", 0, 0.5, 0.241], ["Au", "2a", 0, 0, 0.5928]], "relaxed_in": "r²SCAN", "starting_structure": "a calculated one from the Alexandria database"}, "ground_state": {"method": "r²SCAN", "program": "dft", "energy_above_hull_meV_per_atom": 56, "magnetic_order": "none"}, "notes_on_the_results": {"notes": ["By Löwdin's projections in the DFT code, Au's d orbitals hold 9.65 electrons, and dxy + dx²−y² − (dxz + dyz)/2 − dz² is −0.02, with z along the axis of Vzz. These counts move charge from anions to cations, so they compare only between sites with like neighbours, and to about 0.03 electron. A positive imbalance makes Vzz more positive, but uneven p orbitals, which aren't counted, often outweigh it.", "The gradient at Au is less sure than the known error says. Those of linear gold(I) were 11 to 38% too small, and those of square-planar gold(III) up to 1.9 mm/s off, most of all where the measured one is near zero.", "At La, Ag1 and Ag2, a coarser mesh of k-points may change the gradient by up to a quarter, or by 0.04 × 10²¹ V/m² where it is small.", "Where the asymmetry is near 1, Vzz's sign and axis say little.", "The remaining notes are on the crystal's structure and ground state.", "Another structure of this formula, one from Alexandria in space group P2_1/m, lies 39 meV per atom below the crystal."]}, "run_times": {"this_property": ["r²SCAN single point with electric field gradients (5 atoms, 4,000 k-points): 76 s on 4 vCPUs (Intel Xeon).", "r²SCAN single point with electric field gradients on a coarser k-mesh as a check (5 atoms, 1,728 k-points): 2.8 min on 4 vCPUs (Intel Xeon).", "r²SCAN single point (5 atoms, 800 k-points): 29 s on 4 vCPUs (Intel Xeon).", "Together these used 18 vCPU-minutes."]}}